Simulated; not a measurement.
{"film": "Ir", "face": "Ir(111)", "precursor": "Ir(Me-amd)(CO)2", "co_reactants": ["O2"], "abbreviations": {"HMe-amd": "N,N'-dimethylacetamidine, C4H10N2", "Me-amd": "N,N'-dimethylacetamidinate, C4H9N2"}, "about": "A calculated cycle of thermal atomic layer deposition (ALD), in growth on one face of the film itself, so it says nothing of nucleation on another material. Its values are calculated, and use a measurement only where they say so. The precursor and the process may never have been tried, and volatility wasn't calculated. * marks an adsorbed species, (g) a gas and (s) a solid. Formulas show which atoms are joined, and no multiple bonds.", "caveat": "In rev-vdW-DF2's tests of this slab with Cl, CO and an adatom, a finer k-mesh than the energies' moved an energy of adsorption by up to 0.02 eV (1.0%), a wider cell (where the site was the same) by 0.05 eV (2.3%), and more held layers by 0.06 eV (2.9%), where the percentages are of those energies' mean size.", "series": ["Thermal ALD on Ir(111) with O2, in which the metal's precursor changes", "Thermal ALD on Ir(111) from Ir(Me-amd)(CO)2, in which the co-reactant changes", "Thermal ALD from Ir(Me-amd)(CO)2 and O2, in which the film or its face changes"], "conditions": "Ir(Me-amd)(CO)2 at 10 Pa for 2 s, then O2 at 100 Pa for 10 s, each followed by 5 s in vacuum.", "method": {"slab": "The slab was cut from the crystal at rev-vdW-DF2's lattice (a = 3.859 Å), and is 11.1 Å thick, with its lowest 67% of atoms held.", "dft": "Plane-wave PAW DFT in our DFT code. Each adsorbed fragment and each step was calculated alone on a slab about 11 to 14 Å wide. Learned potentials proposed poses and paths, and rev-vdW-DF2 gave the structures and the adsorbates' harmonic vibrations. r²SCAN+rVV10, optB88-vdW and RPBE are single points on those. optB88-vdW is close kin to rev-vdW-DF2, so their agreement shows little. RPBE has no dispersion, and can leave a molecule unbound on those structures, which acts as a false barrier to its landing, so its kinetics means little for bulky precursors.", "network": "The steps were listed by rule: the loss of each ligand, the scissions of small fragments, chosen transfers of H and of ligands, and the ways to volatile products. A step outside that list may be faster. A metal complex or silane that any of our cycles doses is taken only in the pose in which it lands, even where a step makes it on the face. Some have a form that is lower by 0.2 to about 2 eV, so such a step can be far too slow. A larger ligand breaks down only by the one or two routes that a rough search with the learned potential PET-MAD found easiest, and takes H in one order. That choice matters: for one Ru precursor, adding other cycles' carbon fragments cut the growth 7 to 600 times, and the precursor's own deposition thousands of times.", "rates": "Harmonic transition-state theory, on the adsorbates' own modes less a saddle's lowest, with those under 50 cm⁻¹ raised to that, and ideal gases with their full entropy. There's no tunnelling, and equivalent paths count once. Diffusion and a molecule's landing in its adsorbed state are assumed to have no barrier. An atom joins or leaves a solid, with no barrier, as a bare adatom. On a flat face a lone one usually lies well above the solid, so the last ligand may leave more easily at a real step or island. A metal atom can also do so with one of the face's O, as at a kink, and in a further run with one halogen. Either can give etching, which may or may not be real. Where DFT's layers of a compound film's own elements, or of Al or Zn, gather into islands, atoms also pass straight between those and the solids, which can speed etching as well as growth, though a step's values are a lone adatom's. Other atoms first have to leave theirs.", "simulation": "Our own mean-field rate equations, with 15 sites a nm² and nothing fitted to measurements, ran from the clean face for up to 100 cycles. Residues can go on building up for thousands, so even a growth that isn't marked as still changing may later fall, or stop. By-products never return, one with a metal, Si or B but no C or H leaves no faster than its vapour pressure in that functional allows (where it isn't also a reactant, and the calculated solids and 100 Pa of O2 can make it up; RPBE's is often many powers of ten above the others', and can give false etching), and the face keeps its structure. In a cycle, residues stay on top and block the face, and a solid that their chemical potentials favour is only noted. The precursor was also run by itself, on the steps that all its cycles on this face share, and once more with its metal's carbides, nitrides, oxides and phosphides free to grow and one atomic layer of the film within reach. Any carbon of its own can also become graphite, with no barrier, in a third such run, and in no other. In those three its own O, and its N except on a nitride, are crowded as its other fragments are. No other solid has a surface of its own, so the model can miss the growth of an oxide that ends a real window. The cycles ended sooner only where they repeated exactly, or were very slow to integrate. Any others are marked as still changing if their deposit varied by over 5% plus 0.005 atoms a nm² in the last 30, unless they swing. A swing's mean can depend on the time steps. Bare foreign adatoms that are under 1e-20 a site name no solid, unless the face also holds islands of them, or bare carbon chains.", "crowding": "A fragment's binding weakens as in DFT's layers of it, or of one with the same two or more atoms other than H, and steeply beyond the densest, which a small cell can make too sharp for a large ligand. Any other, and NH3, is raised by the layer's spreading pressure times its van der Waals footprint, and if it's volatile by at most its binding. Any attraction in DFT's layers is left out, unless single atoms gather into islands. A gas with a calculated vapour pressure counts as volatile above 1e-4 Pa, a sharp switch that can itself start or stop the growth. Only this cycle's own layers lend their curves, so another cycle on this face may crowd the same fragment differently. A molecule that may lie on top of the layer takes almost no room, so one that evaporates slowly can pile up past a layer. A metal complex's saddle is raised as its reactants are, and any other by the mean of its two sides. There are no hydrogen bonds between unlike species, so NH3 and H2O are hindered too much. In 5678 of our rev-vdW-DF2 calculations of a fragment or a saddle in a layer of another, made after this rule was chosen, the mean rise was 0.52 eV, and 0.80 eV by this rule, whose mean error was 0.50 eV (77% of the rises' mean size). 40% of those layers were of O, CO, Cl or F, and 75% on pure metals. A full layer can jam, since a step's products need their whole size in it, which can give a false lack of growth. Growth can be very sensitive to those sizes: making one residue 7% smaller cut one cycle's a hundredfold, and giving fragments that differ only in H their own sizes, in place of one, moved some onsets by over 200 K, in several functionals alike. The model also assumes that H crowds only H, that bare metal atoms crowd only each other, that a co-reactant's own O, N, halogen, Si, B, Al or Zn species crowd only each other (but for O beside a halide or oxide precursor), and that all the rest crowd each other. In DFT's layers those groups do crowd each other. The assumption stands in for a real layer's defects and for reactions on top of it, so the groups' amounts can add up to more than a real face holds. One further run has a single group. Where a layer was calculated in two cells, and its lone fragment binds more strongly in the wider one than in the narrower, that gain is left out, as is any smaller repulsion."}, "checks_against_measurements": ["This model missed our pass mark against published processes (70% of each outcome right, and temperatures within 50 K, better than guessing their median and 75% in order). So did an earlier version, whose cases guided its changes. It ran at its own doses, on flat faces, and is fitted to no case, but wasn't built blind to any. Growth counted, self-limited or not, at any temperature that the paper tried, unless one foreign solid stayed favoured. The figures are rev-vdW-DF2's. Its new cases are too few for a pass. Of 6 processes that grew the metal, it grew it in 3, but all of those are just old cases with one more dose. In 6 that grew an oxide or a nitride, it grew no metal, but nothing else either. For 7 precursors, its temperatures of decomposition were a mean 219 K from the published ones (42% of the absolute temperature; +162 K with its sign), or 120 K (23%; +40 K) if their carbon can become graphite, against 85 K for guessing their median. Many of the published ones are only upper bounds, and one is disputed. On the old cases, which are no test of the changes, it grew the metal in 19 of the 24 that did (RPBE in 4, and rev-vdW-DF2 in 2 if every adsorbate crowds every other), and wrongly in 3 of the 11 that didn't. It was off by 78 K (16%; +58 K) in 18 lowest reported temperatures of growth, against 47 K for guessing, and by 267 K (50%; +255 K) in 8 of decomposition, or 126 K (24%; +37 K) with graphite, against 86 K. Temperatures outside 50 to 650 °C count as those ends, and without graphite 9 of the 15 precursors didn't decompose below 650 °C. Most of the processes that grew the metal burn the ligands of Ru, Rh or Ir, and none confirms the model's growth from a chloride, or of a silicide or an aluminide.", "Against the tabulated enthalpies of 26 whole reactions of 12 precursors (halides, carbonyls and RuO₄), for each molecule of precursor, the mean absolute error was 1.57 eV (47% of the mean size) in rev-vdW-DF2, 1.59 (47%) in r²SCAN+rVV10, 1.94 (57%) in optB88-vdW and 1.76 (52%) in RPBE. Every one was too far uphill in every method, so the methods' spread doesn't show this error. VASP repeated three of them in all but RPBE, and was a further 0.05 to 0.36 eV uphill (2% to 13% of the error). In rev-vdW-DF2, 93 differences between them of over 0.3 eV (5.1 on average) were 15% off, and 95% had the right sign. So rev-vdW-DF2 missed our pass mark (0.5 eV and 15%). For 3 that burn two precursors' ligands, the mean absolute error was 5.53 eV (8.9% of the mean size) in rev-vdW-DF2, 4.46 (7.1%) in r²SCAN+rVV10, 5.67 (9.1%) in optB88-vdW and 4.88 (7.8%) in RPBE. So rev-vdW-DF2 missed our pass mark (the same).", "Against 15 barriers of small molecules on Ru, Rh, Ir and NiAl, derived from measurements (three are those of functionals that match molecular beams, one of them RPBE), the mean absolute error was 0.41 eV (46% of the mean size) in rev-vdW-DF2, 0.50 (55%) in r²SCAN+rVV10, 0.35 (39%) in optB88-vdW and 0.16 (18%) in RPBE. On average rev-vdW-DF2 put the 7 from the gas 0.56 eV (77%) too low, the 5 splittings on the surface 0.29 eV (31%) too low and the 3 recombinations 0.28 eV (22%) too high. In rev-vdW-DF2, 29 differences between them of over 0.2 eV (0.87 on average) were 58% off, and 86% had the right sign. So rev-vdW-DF2 missed our pass mark (0.2 eV and 25%, with differences under 50% off and 85% right in sign). RPBE met it. Trends between faces are barely tested. No measured case had a halogen, a precursor or a large ligand, or was on Mo or a silicide.", "Against 9 binding energies of H, O and small molecules on Ru, Rh and Ir, derived from measurements, the mean absolute error was 0.33 eV (29% of the mean size) in rev-vdW-DF2, 0.49 (43%) in r²SCAN+rVV10, 0.33 (29%) in optB88-vdW and 0.29 (25%) in RPBE. In rev-vdW-DF2, all of them were too strong. RPBE's error is mostly that of NH₃ and two alkanes, which it binds too weakly or not at all. In rev-vdW-DF2, 7 differences between them of over 0.2 eV (0.61 on average) were 25% off, and 100% had the right sign. So rev-vdW-DF2 missed our pass mark (0.2 eV and 25%, with differences under 50% off and 85% right in sign). Trends between faces are barely tested. No measured case had a halogen, a precursor or a large ligand, or was on Mo or a compound."], "this_network": {"fragments": 101, "steps": {"with a saddle": 186, "with no saddle on their lowest proposed path": 1, "with an estimated top": 2, "left out for want of a value": 1}, "layers": 17, "left_out": ["CH3CH* + O* → CH3C* + OH*"]}, "how_steps_are_given": "Each functional's list is the reaction energy and the barrier (electronic, in eV), and log10 of the rate constant per second at 200, 300 and 400 °C. All are for the bare face, and count from reactants that lie apart, so crowding changes them. A rate is the constant times each reactant's coverage, and a landing's is for one site at its dose's pressure. The bonds and the prefactor are rev-vdW-DF2's, and the prefactor goes with the electronic barrier at 300 °C. The lists of fastest steps rank only scissions, chosen transfers and desorption, and not additions or most other reverse steps, which may be faster.", "cycle": {"simulation": "rev-vdW-DF2's at 275 °C", "outcome": "self-limited growth", "its last cycle's balance for each Ir atom, to two figures, without traces but with side reactions, which an endless supply of gas can make huge": "Ir(Me-amd)(CO)2(g) + 0.71 O2(g) → Ir(s) + 0.44 CH3NC(CH3)NCH2(g) + 0.56 CH3CN(g) + 0.68 CO2(g) + 0.55 HCN(g) + 1.9 CO(g) + 1.5 H2(g) + 0.15 H2O(g)", "doubt": "For its gases to leave at 275 °C, the model's crowding has to weaken their binding: CH3NC(CH3)NCH2's by at least 1.0 eV. On a real face they may stay, or react in another way.", "route": "One closed route along that cycle's net flows, for one unit of Ir. Others run beside it, so its net reaction needn't be the balance. On balance this route takes up no O2.", "net": {"reaction": "Ir(Me-amd)(CO)2(g) → Ir(s) + CH3NC(CH3)NCH2(g) + 2 CO(g) + 1/2 H2(g)", "electronic energy, and free energy at 200, 300 and 400 °C with each gas at 1 bar, in eV": {"rev-vdW-DF2": [2.55, 0.64, 0.3, -0.04], "r²SCAN+rVV10": [2.72, 0.8, 0.46, 0.12], "optB88-vdW": [2.55, 0.63, 0.29, -0.05], "RPBE": [2.53, 0.61, 0.27, -0.07]}, "agreement": "The functionals agree on the sign at 300 °C, where they differ by up to 0.19 eV, or 58% of its mean size.", "by_other_methods": {"about": "Enthalpy at 298 K, partly from measurement. The gases and the solid's free atoms are in each method, in Gaussians, with rev-vdW-DF2's vibrations. The atoms condense by their elements' measured enthalpies of sublimation (CRC Handbook, 2000), and a compound forms from its elements in rev-vdW-DF2. It has no spin–orbit coupling, whose lowering of a heavy atom would put deposition further downhill. No rate or simulation uses it. Against the tabulated enthalpies of 12 reductions of gaseous halides and oxides by H₂, the mean absolute error was 0.46 eV (20% of the mean size) in ωB97M-V, 0.55 (23%) in ωB97M(2) and 0.35 (15%) in CCSD(T). So ωB97M-V missed our pass mark (0.5 eV and 15%). On the 26 reactions by which the slabs' methods were checked, the mean absolute error was 0.72 eV (21% of the mean size) in ωB97M-V, 0.85 (25%) in ωB97M(2) and 0.32 (9.4%) in CCSD(T). On the 3 that burn ligands, the mean absolute error was 1.68 eV (2.7% of the mean size) in ωB97M-V, 1.68 (2.7%) in ωB97M(2) and 0.32 (2.1%) in CCSD(T) (on the 1 that gave a value). No scored case had Rh or Ir.", "enthalpy_at_25_°C_eV": {"CCSD(T)": 2.01, "ωB97M-V": 1.7, "ωB97M(2)": 2.52}}}, "doses": [{"dose": "Ir(Me-amd)(CO)2", "sum": "Ir(Me-amd)(CO)2(g) → Ir(s) + CH3NC(CH3)NCH2(g) + 2 CO(g) + 1/2 H2(g)", "steps": [{"step": "Ir(Me-amd)(CO)2(g) → Ir(Me-amd)(CO)2*", "rev-vdW-DF2": [-3.39, 0.0, 3.6, 3.6, 3.6], "r²SCAN+rVV10": [-3.96, 0.0, 3.6, 3.6, 3.6], "optB88-vdW": [-3.36, 0.0, 3.6, 3.6, 3.6], "RPBE": [-1.46, 0.0, 3.6, 3.6, 3.6]}, {"step": "Ir(Me-amd)(CO)2* → Ir(CO)2* + Me-amd*", "note": "Its top is the highest of several saddles.", "rev-vdW-DF2": [-0.12, 0.31, 7.0, 7.6, 8.0], "r²SCAN+rVV10": [-0.17, 0.24, 7.7, 8.2, 8.5], "optB88-vdW": [-0.16, 0.33, 6.8, 7.4, 7.9], "RPBE": [-0.07, 0.81, 1.7, 3.2, 4.3], "bonds_at_the_saddle": "Ir–N 2.21 Å", "log10_prefactor": 10.3}, {"step": "Me-amd* → CH3NC(CH3)NCH2* + H*", "rev-vdW-DF2": [-0.35, 0.68, 7.0, 8.0, 8.8], "r²SCAN+rVV10": [-0.44, 0.63, 7.5, 8.5, 9.2], "optB88-vdW": [-0.25, 0.82, 5.5, 6.8, 7.7], "RPBE": [-0.11, 0.92, 4.4, 5.9, 7.0], "bonds_at_the_saddle": "C–H 1.41 Å", "log10_prefactor": 14.0}, {"step": "CH3NC(CH3)NCH2* → CH3NC(CH3)NCH2(g)", "rev-vdW-DF2": [3.32, 3.32, -14.9, -9.0, -4.8], "r²SCAN+rVV10": [3.77, 3.77, -19.8, -13.0, -8.2], "optB88-vdW": [3.23, 3.23, -13.9, -8.1, -4.1], "RPBE": [1.62, 1.62, 3.2, 6.0, 8.0], "log10_prefactor": 20.2}, {"step": "Ir(CO)2* → Ir(CO)* + CO*", "rev-vdW-DF2": [-0.04, 0.29, 9.3, 9.8, 10.2], "r²SCAN+rVV10": [-0.11, 0.22, 10.0, 10.4, 10.7], "optB88-vdW": [-0.03, 0.3, 9.2, 9.7, 10.1], "RPBE": [0.04, 0.43, 7.8, 8.6, 9.2], "bonds_at_the_saddle": "Ir–C 2.98 Å", "log10_prefactor": 12.4}, {"step": "Ir(CO)* → Ir* + CO*", "rev-vdW-DF2": [0.11, 0.48, 7.4, 8.2, 8.8], "r²SCAN+rVV10": [0.08, 0.45, 7.6, 8.4, 9.0], "optB88-vdW": [0.12, 0.52, 6.9, 7.9, 8.5], "RPBE": [0.26, 0.73, 4.7, 6.0, 7.0], "bonds_at_the_saddle": "Ir–C 2.27 Å", "log10_prefactor": 12.4}, {"step": "CO* → CO(g)", "times": "2", "rev-vdW-DF2": [2.18, 2.18, -6.5, -2.7, 0.0], "r²SCAN+rVV10": [2.43, 2.43, -9.2, -4.8, -1.8], "optB88-vdW": [2.13, 2.13, -6.0, -2.3, 0.4], "RPBE": [1.8, 1.8, -2.5, 0.7, 2.9], "log10_prefactor": 16.5}, {"step": "2 H* → H2*", "times": "1/2", "rev-vdW-DF2": [0.96, 1.01, 4.0, 6.0, 7.3], "r²SCAN+rVV10": [1.18, 1.19, 2.2, 4.4, 6.0], "optB88-vdW": [0.88, 0.95, 4.7, 6.5, 7.8], "RPBE": [0.77, 0.93, 4.9, 6.7, 7.9], "bonds_at_the_saddle": "H–H 0.76 Å", "log10_prefactor": 14.9}, {"step": "H2* → H2(g)", "times": "1/2", "rev-vdW-DF2": [0.05, 0.05, 11.1, 11.0, 11.0], "r²SCAN+rVV10": [0.06, 0.06, 11.0, 10.9, 10.9], "optB88-vdW": [0.06, 0.06, 11.0, 10.9, 10.9], "RPBE": [-0.02, 0.0, 11.8, 11.6, 11.5], "log10_prefactor": 11.4}, {"step": "Ir* → Ir(s)", "reaction_energy_eV": {"rev-vdW-DF2": -1.83, "r²SCAN+rVV10": -1.93, "optB88-vdW": -1.73, "RPBE": -1.72}}]}]}, "competing_reactions": {"fastest_steps_of_each_reactant_and_ligand": {"Ir(Me-amd)(CO)2*": [{"step": "Ir(Me-amd)(CO)2* → Ir(Me-amd)(CO)* + CO*", "rev-vdW-DF2": [-0.36, 0.07, 8.9, 9.0, 9.0], "r²SCAN+rVV10": [-0.52, 0.0, 10.0, 9.9, 9.8], "optB88-vdW": [-0.37, 0.14, 8.1, 8.3, 8.4], "RPBE": [0.11, 0.82, 0.9, 2.3, 3.4], "bonds_at_the_saddle": "Ir–C 2.39 Å", "log10_prefactor": 9.5}, {"step": "Ir(Me-amd)(CO)2* → Ir(CO)2* + Me-amd*", "values": "as above"}, {"step": "Ir(Me-amd)(CO)2* → Ir(CH3NC(CH3)NCH2)(CO)2* + H*", "rev-vdW-DF2": [-0.35, 0.47, 6.1, 6.7, 7.1], "r²SCAN+rVV10": [-0.49, 0.4, 6.9, 7.3, 7.6], "optB88-vdW": [-0.21, 0.52, 5.6, 6.3, 6.8], "RPBE": [0.4, 1.27, -2.5, -0.4, 1.1], "bonds_at_the_saddle": "C–H 1.64 Å", "log10_prefactor": 10.8}, {"step": "Ir(Me-amd)(CO)2* → Ir(Me-amd)(CO)2(g)", "rev-vdW-DF2": [3.39, 3.39, -16.7, -10.5, -6.2], "r²SCAN+rVV10": [3.96, 3.96, -22.7, -15.5, -10.4], "optB88-vdW": [3.36, 3.36, -16.3, -10.2, -6.0], "RPBE": [1.46, 1.46, 3.9, 6.5, 8.3], "log10_prefactor": 19.3}], "O2*": [{"step": "O2* → 2 O*", "rev-vdW-DF2": [-2.37, 0.13, 11.9, 12.1, 12.3], "r²SCAN+rVV10": [-2.57, 0.22, 10.9, 11.3, 11.6], "optB88-vdW": [-2.37, 0.1, 12.2, 12.4, 12.5], "RPBE": [-2.16, 0.13, 11.8, 12.1, 12.2], "bonds_at_the_saddle": "O–O 1.68 Å", "log10_prefactor": 13.2}, {"step": "O2* → O2(g)", "rev-vdW-DF2": [1.59, 1.59, 0.3, 3.2, 5.1], "r²SCAN+rVV10": [1.55, 1.55, 0.8, 3.6, 5.5], "optB88-vdW": [1.61, 1.61, 0.2, 3.0, 5.0], "RPBE": [0.87, 0.87, 8.0, 9.5, 10.5], "log10_prefactor": 17.2}], "Me-amd*": [{"step": "Me-amd* → CH3NC(CH3)NCH2* + H*", "values": "as above"}, {"step": "Me-amd* + O* → CH3NC(CH3)NCH2* + OH*", "rev-vdW-DF2": [-0.09, 1.26, 0.3, 2.4, 3.9], "r²SCAN+rVV10": [-0.15, 1.33, -0.5, 1.8, 3.4], "optB88-vdW": [0.0, 1.31, -0.3, 2.0, 3.5], "RPBE": [0.09, 1.38, -1.0, 1.3, 3.0], "bonds_at_the_saddle": "C–H 1.53 Å, H–O 1.10 Å", "log10_prefactor": 13.5}], "CO*": [{"step": "CO* → CO(g)", "values": "as above"}, {"step": "CO* → C* + O*", "rev-vdW-DF2": [1.25, 3.12, -20.5, -14.8, -10.8], "r²SCAN+rVV10": [1.18, 3.24, -21.8, -15.9, -11.8], "optB88-vdW": [1.36, 3.23, -21.7, -15.8, -11.7], "RPBE": [1.66, 3.49, -24.5, -18.1, -13.6], "bonds_at_the_saddle": "C–O 1.82 Å", "log10_prefactor": 12.6}]}, "the_precursor_alone": {"about": "One dose and purge of the precursor on the clean face at 400 °C, in rev-vdW-DF2's simulation.", "gases_given_off_less_taken_up_per_nm2": {"CO(g)": 350, "Ir(Me-amd)(CO)2(g)": -180, "H2(g)": 150, "CH3NC(CH3)NCH2(g)": 140, "HCN(g)": 39, "CH3CN(g)": 38, "C2H2(g)": 16}, "left_on_each_nm2": {"C*": 3.0, "CH*": 1.3, "C2*": 1.0, "CHC*": 0.31}, "one_of_its_routes": "Ir(Me-amd)(CO)2(g) → Ir(s) + CH3NC(CH3)NCH2(g) + 2 CO(g) + 1/2 H2(g)", "steps": [{"step": "Ir(Me-amd)(CO)2(g) → Ir(Me-amd)(CO)2*", "values": "as above"}, {"step": "Ir(Me-amd)(CO)2* → Ir(Me-amd)(CO)* + CO*", "values": "as above"}, {"step": "Ir(Me-amd)(CO)* → Ir(Me-amd)* + CO*", "rev-vdW-DF2": [0.04, 0.57, 8.9, 9.9, 10.7], "r²SCAN+rVV10": [0.1, 0.67, 7.8, 9.1, 10.0], "optB88-vdW": [0.02, 0.54, 9.3, 10.3, 11.0], "RPBE": [-0.7, 0.0, 13.0, 13.1, 13.1], "bonds_at_the_saddle": "Ir–C 2.47 Å", "log10_prefactor": 15.0}, {"step": "Ir(Me-amd)* → Ir* + Me-amd*", "rev-vdW-DF2": [0.26, 0.58, 4.8, 5.9, 6.6], "r²SCAN+rVV10": [0.22, 0.55, 5.0, 6.0, 6.8], "optB88-vdW": [0.27, 0.55, 5.0, 6.0, 6.8], "RPBE": [0.82, 1.25, -2.4, -0.1, 1.6], "bonds_at_the_saddle": "Ir–N 2.60 Å", "log10_prefactor": 10.9}, {"step": "Me-amd* → CH3NC(CH3)NCH2* + H*", "values": "as above"}, {"step": "CH3NC(CH3)NCH2* → CH3NC(CH3)NCH2(g)", "values": "as above"}, {"step": "CO* → CO(g)", "times": "2", "values": "as above"}, {"step": "2 H* → H2*", "times": "1/2", "values": "as above"}, {"step": "H2* → H2(g)", "times": "1/2", "values": "as above"}, {"step": "Ir* → Ir(s)", "values": "as above"}]}, "by_thermodynamics": {"about": "Each reactant's most favourable overall reaction by itself or with the film, whatever its rate, among the calculated solids and this network's gases, by rev-vdW-DF2's free energy at 300 °C.", "Ir(Me-amd)(CO)2": {"reaction": "Ir(Me-amd)(CO)2(g) → Ir(s) + 11/4 C(s) + CO2(g) + N2(g) + 9/4 CH4(g)", "electronic energy, and free energy at 200, 300 and 400 °C with each gas at 1 bar, in eV": {"rev-vdW-DF2": [-2.71, -4.66, -5.02, -5.37], "r²SCAN+rVV10": [-2.84, -4.79, -5.15, -5.5], "optB88-vdW": [-2.67, -4.62, -4.98, -5.33], "RPBE": [-2.54, -4.49, -4.85, -5.2]}, "agreement": "The functionals agree on the sign at 300 °C, where they differ by up to 0.30 eV, or 6% of its mean size."}, "O2": {"reaction": "Ir(s) + O2(g) → IrO2(s)", "electronic energy, and free energy at 200, 300 and 400 °C with each gas at 1 bar, in eV": {"rev-vdW-DF2": [-2.81, -1.81, -1.61, -1.41], "r²SCAN+rVV10": [-2.98, -1.98, -1.78, -1.58], "optB88-vdW": [-3.06, -2.06, -1.87, -1.67], "RPBE": [-1.8, -0.8, -0.61, -0.41]}, "agreement": "The functionals agree on the sign at 300 °C, where they differ by up to 1.26 eV, or 86% of its mean size."}}, "decomposition_in_the_gas": {"method": "Single points in Gaussian bases in our DFT code, on PBE0-D3(BJ) structures, for the single steps that a search with the learned potential OrbMol-v2 found likeliest. Saddles have transition-state theory's rates, and bonds that break without one a ceiling, from rejoining at every collision. The rates are for 10 Pa of the vapour in 100 Pa of N2, and are forward ones alone, so less is lost where the products rejoin. Surfaces, chains and routes of several steps aren't counted, and can be far faster. Against 5 measured rates of silanes' and aluminium alkyls' eliminations at high pressure, the rates were off by a mean factor of 18.1 in ωB97M-V, 19.8 in PBE0-D3(BJ) and 86.0 in r²SCAN-D4. As free-energy barriers, in ωB97M-V, 8 differences between them of over 0.2 eV (0.68 on average) were 29% off, and 100% had the right sign. So ωB97M-V missed our pass mark (tenfold, with differences under 50% off and 85% right in sign). No transition metal's rate was checked, nor the slowing at low pressure. These rates aren't in the simulation.", "Ir(Me-amd)(CO)2": {"fastest_at_400_°C": "Ir(Me-amd)(CO)2 → Ir(Me-amd)(CO) + CO", "log10 of a ceiling on the calculated channels' forward rate per second at 200, 300 and 400 °C": {"ωB97M-V": [-10.6, -5.5, -1.9], "PBE0-D3(BJ)": [-13.8, -8.2, -4.2], "r²SCAN-D4": [-14.9, -9.1, -5.0], "ωB97M(2)": [-12.5, -7.1, -3.3], "CCSD(T)": [-11.4, -6.2, -2.5]}}, "O2": {"fastest_at_400_°C": "O2 → 2 O", "log10 of a ceiling on the calculated channels' forward rate per second at 200, 300 and 400 °C": {"ωB97M-V": [-48.3, -38.7, -32.0], "PBE0-D3(BJ)": [-49.1, -39.4, -32.5], "r²SCAN-D4": [-51.4, -41.2, -34.1], "ωB97M(2)": [-47.9, -38.4, -31.7], "CCSD(T)": [-45.8, -36.6, -30.2]}}}}, "simulated_growth": {"about": "Simulated every 25 °C. Growth is the metal's atoms a nm² in the last cycle, and counts from 0.15. It's unlimited, as in chemical vapour deposition, if it's over 30 or if a dose of the precursor by itself still deposits over a quarter as much after 200 to 1,900 s of it, on the shared steps, which lack any traps or routes that this cycle's add. That deposit may then still be changing, by tenfold or more. What one reactant deposits otherwise is named at about that share, and etching is a net loss of the metal. Such rates assume an endless supply of gas. Self-limited growth needn't be saturated, since the cycle may clear the residues that stop a reactant by itself. A window is where growth is self-limited, the metal's share of the deposit is within 9 at.% of the film's, the precursor doesn't go on depositing with its residues, and no foreign solid is named. One is named only if it's favoured at the end of every dose (in unlimited growth, of the precursor's), among the elements and the incomplete set of compounds, nearly all binary, that were calculated. The face also has to hold over one atom a nm² of each of its foreign elements, even if only in whole ligands, so a solid may be favoured within a window too. Of several, the one that gains most for each of its atoms is named, though another may be more stable. Wherever growth passed those tests as self-limited, up to five cycles were also run with the precursor's dose 100 times as long, and likewise with that of any co-reactant with Al or Zn. The precursor's part of a deposit is its metal, and that co-reactant's is all the rest. Unless that part was then under 4.5 atoms a nm², or under 7.5 times the usual growth, whole runs followed with the dose 10 and 100 times as long, and one that swings gives its mean. A rise from one length to the next is steep if each usual dose's length adds over 0.15 atoms a nm², and over a quarter of the usual growth. Growth doesn't count as self-limited where that part passes 45 atoms a nm² (80 for the precursor on a metal, with a co-reactant of Si or B, or with one of Al or Zn where the precursor alone deposits under 0.15) with or after a steep rise, even if it then levels off. Where the hundredfold dose gave under 45, but over 13.5 and over 22.5 times the usual growth, a dose 1,000 times as long was run too, which counts only if its own rise is steep. All those runs start from the clean face, which a longer dose can poison sooner, so a rise can be missed. The amounts are given up to 400 °C, and not for the further runs. All four functionals put every checked deposition from a halide, a carbonyl or RuO4 too far uphill, by about half of its enthalpy's mean size, so a lack of growth, or etching, may be false even where they agree.", "doubt": "The precursor's carbon has no sink in the model's main runs, so any that stays shuts the face, and limits the growth by assumption. A lack of deposition by the precursor alone, or a window's upper end, is therefore no sign that it's stable. In the other limit, if its carbon can also become graphite with no barrier, which may be too easy, the precursor alone first goes on depositing at 175 °C in rev-vdW-DF2. Only bare C atoms and chains become graphite, so any other fragments can jam the face, and delay that by over 100 K. IrO2 or IrO3 leaves as fast as its vapour pressure in the model allows at 325 to 650 °C in rev-vdW-DF2; 500 to 650 °C in r²SCAN+rVV10; 325 to 650 °C in optB88-vdW. That rate is an upper bound, and the pressure can be several powers of ten off, so any etching, onset or end of growth there is unsure. Up to 400 °C the film is etched as IrO3 in only some functionals (50 to 400 °C in RPBE), so that may be their error. At 50 °C that gas's vapour pressure is about 1e-21 Pa in rev-vdW-DF2, 1e-30 Pa in r²SCAN+rVV10, 1e-22 Pa in optB88-vdW and 1e2 Pa in RPBE. Whether rev-vdW-DF2 has a window rests on which adsorbates are assumed to crowd each other.", "rev-vdW-DF2": {"outcomes": {"50 to 175 °C": "no growth of Ir, with solid C favoured", "200 °C": "self-limited growth, with solid C favoured", "225 to 300 °C": "self-limited growth", "325 to 550 °C": "unlimited growth, with solid C favoured", "575 to 650 °C": "etching"}, "°C": [100, 150, 200, 250, 300, 350, 400], "Ir in a cycle": [0.1, 0.047, 3.2, 9.2, 27, 45, 170], "Ir from the precursor alone, with no sink for its carbon": [0.025, 0.022, 0.056, 0.21, 2.4, 26, 170], "Ir from the precursor alone, if its residues can form solids, and its carbon graphite, with no barrier": [0.025, 0.026, 0.55, 5.0, 35, 300, 1600], "atoms a nm² in a cycle with longer doses of Ir(Me-amd)(CO)2": {"200 °C": {"times as long": [1, 10, 100], "Ir": [3.2, 11, 41]}, "225 °C": {"times as long": [1, 10, 100], "Ir": [6.0, 18, 57]}, "300 °C": {"times as long": [1, 10, 100], "Ir": [27, 50, 230]}}, "still_changing_in_the_last_cycle": "125 to 175 °C", "earlier_cycles_that_did_grow_where_the_last_doesn't,_if_ten_or_more": {"125 °C": 55, "150 °C": 28, "175 °C": 17}, "C left in broken ligands by its first dose": [7.5, 12, 14, 8.9, 11, 11, 7.0], "at_175_°C_where_the_cycles_give_no_growth": {"left_on_each_nm2": {"O*": 11, "CN*": 7.6}, "most_limiting_step": "Ir(Me-amd)(CO)2* → Ir(CH3NC(CH3)NCH2)(CO)2* + H*, in the dose and purge of Ir(Me-amd)(CO)2. Its barrier on the bare face is 0.47 eV. Made ten times faster both ways, it raises the growth a few cycles later from 0.042 to 0.4, the most of 12 tried that pile up no residue. Over the last 20 of 200 more cycles the mean growth is 0.35 with that haste, and 0.029 without."}}, "r²SCAN+rVV10": {"outcomes": {"50 to 175 °C": "no growth of Ir, with solid C favoured", "200 to 225 °C": "self-limited growth, with solid C favoured", "250 to 350 °C": "self-limited growth", "375 to 650 °C": "unlimited growth, with solid C favoured"}, "°C": [100, 150, 200, 250, 300, 350, 400], "Ir in a cycle": [0.033, 0.069, 2.3, 6.7, 11, 19, 37], "Ir from the precursor alone, with no sink for its carbon": [0.0091, 0.0076, 0.072, 0.11, 0.45, 3.7, 28], "Ir from the precursor alone, if its residues can form solids, and its carbon graphite, with no barrier": [0.0091, 0.008, 0.12, 1.4, 6.5, 52, 450], "atoms a nm² in a cycle with longer doses of Ir(Me-amd)(CO)2": {"200 °C": {"times as long": [1, 10, 100], "Ir": [2.3, 7.8, 23]}, "325 °C": {"times as long": [1, 10, 100], "Ir": [15, 25, 120]}, "350 °C": {"times as long": [1, 10, 100], "Ir": [19, 44, 290]}}, "still_changing_in_the_last_cycle": "150 °C", "earlier_cycles_that_did_grow_where_the_last_doesn't,_if_ten_or_more": {"150 °C": 30, "175 °C": 22}, "C left in broken ligands by its first dose": [8.1, 9.5, 15, 13, 7.8, 12, 8.5], "at_175_°C_where_the_cycles_give_no_growth": {"left_on_each_nm2": {"O*": 11, "CN*": 7.1, "N*": 0.67}, "most_limiting_step": "CN* + H* → HCN*, in the dose and purge of Ir(Me-amd)(CO)2. Its barrier on the bare face is 1.07 eV. Made ten times faster both ways, it raises the growth a few cycles later from 0.084 to 2.3, the most of 20 tried that pile up no residue. Over the last 20 of 200 more cycles the mean growth is 2.2 with that haste, and 0.082 without."}}, "optB88-vdW": {"outcomes": {"50 °C": "no growth of Ir, with solid IrO2 favoured", "75 °C": "self-limited growth, with solid C favoured", "100 °C": "no growth of Ir, with solid IrO2 favoured", "125 to 150 °C": "no growth of Ir, with solid C favoured", "175 °C": "no growth of Ir, with solid IrO2 favoured", "200 °C": "self-limited growth, with solid C favoured", "225 to 250 °C": "growth, with solid C favoured; the deposit rises steeply with a longer dose of Ir(Me-amd)(CO)2, to several layers", "275 °C": "growth; the deposit rises steeply with a longer dose of Ir(Me-amd)(CO)2, to several layers", "300 to 625 °C": "unlimited growth, with solid C favoured", "650 °C": "etching"}, "°C": [100, 150, 200, 250, 300, 350, 400], "Ir in a cycle": [0.054, 0.067, 3.6, 14, 64, 170, 410], "Ir from the precursor alone, with no sink for its carbon": [0.03, 0.064, 0.26, 1.4, 19, 120, 400], "Ir from the precursor alone, if its residues can form solids, and its carbon graphite, with no barrier": [0.03, 0.079, 0.9, 8.7, 76, 370, 1100], "atoms a nm² in a cycle with longer doses of Ir(Me-amd)(CO)2": {"200 °C": {"times as long": [1, 10, 100], "Ir": [3.6, 12, 62]}, "225 °C": {"times as long": [1, 10, 100], "Ir": [7.1, 29, 170]}, "250 °C": {"times as long": [1, 10, 100], "Ir": [14, 74, 330]}, "275 °C": {"times as long": [1, 10, 100], "Ir": [30, 180, 690]}}, "still_changing_in_the_last_cycle": "75 to 175 °C", "earlier_cycles_that_did_grow_where_the_last_doesn't,_if_ten_or_more": {"100 °C": 43, "125 °C": 32, "150 °C": 26, "175 °C": 42}, "C left in broken ligands by its first dose": [7.2, 12, 13, 9.6, 10, 10, 5.7], "at_50_°C_where_the_cycles_give_no_growth": {"left_on_each_nm2": {"O*": 10, "CH3C(N)NC*": 4.5, "CN*": 0.34}, "most_limiting_step": "CH3NC(CH3)NCH2* → CH3NC(CH3)NCH2(g), in the dose and purge of Ir(Me-amd)(CO)2. Its barrier on the bare face is 3.23 eV. Made ten times faster both ways, it raises the growth a few cycles later from 0.095 to 0.31, the most of 11 tried that pile up no residue. Over the last 20 of 200 more cycles the mean growth is 0.3 with that haste, and 0.091 without."}}, "RPBE": {"outcomes": {"50 to 125 °C": "etching", "150 to 275 °C": "etching, with solid C favoured", "300 to 650 °C": "etching"}, "°C": [100, 150, 200, 250, 300, 350, 400], "Ir in a cycle": [-39, -280, -1300, -4600, -12000, -26000, -49000], "Ir from the precursor alone, with no sink for its carbon": [0, 0.019, 0.15, 0.12, 0.051, 0.049, 0.048], "Ir from the precursor alone, if its residues can form solids, and its carbon graphite, with no barrier": [0, 0.019, 0.22, 0.42, 1.0, 0.14, 0.14], "C left in broken ligands by its first dose": [0.17, 0.79, 1.4, 1.4, 1.7, 1.2, 0.97]}, "rev-vdW-DF2, if every adsorbate crowds every other": {"50 to 100 °C": "no growth of Ir, with solid IrO2 favoured", "125 to 225 °C": "no growth of Ir, with solid C favoured", "250 °C": "no growth of Ir, with solid IrO2 favoured", "275 to 300 °C": "no growth of Ir, with solid C favoured", "325 °C": "etching, with solid IrO2 favoured", "350 to 600 °C": "unlimited growth, with solid C favoured", "625 to 650 °C": "etching"}}, "one_simulated_cycle": {"about": "Cycle 6 of rev-vdW-DF2's simulation at 275 °C, on each nm². Only the largest amounts are given.", "doses": [{"dose": "Ir(Me-amd)(CO)2", "gases_given_off_less_taken_up": {"CO(g)": 29, "H2(g)": 23, "Ir(Me-amd)(CO)2(g)": -16, "CH3CN(g)": 8.6, "HCN(g)": 8.5, "CH3NC(CH3)NCH2(g)": 6.9, "CO2(g)": 5.3}, "left_after_its_purge": {"C*": 1.8, "CH*": 1.6, "CN*": 1.0, "CHCNCH*": 0.5, "CNH*": 0.14}}, {"dose": "O2", "gases_given_off_less_taken_up": {"O2(g)": -11, "CO2(g)": 5.2, "H2O(g)": 1.4, "CH3CN(g)": 0.018, "HCN(g)": 0.011}, "left_after_its_purge": {"O*": 10, "CN*": 0.9, "N*": 0.63, "NO*": 0.17}}]}, "simulated_window_up_to_400_°C": {"rev-vdW-DF2": "225 to 300 °C", "r²SCAN+rVV10": "250 to 350 °C", "optB88-vdW": "none", "RPBE": "none", "agreement": "The functionals disagree on whether there is one.", "rev-vdW-DF2, if every adsorbate crowds every other": "none", "rev-vdW-DF2, if the steps whose tops weren't found have no barrier": "225 to 300 °C", "what the precursor's own deposition leaves of each window if its carbon can also become graphite with no barrier": {"rev-vdW-DF2": "none", "r²SCAN+rVV10": "250 °C"}, "caveat": "Within rev-vdW-DF2's window, a long dose of the precursor by itself favours solid C. It might go on decomposing on that solid, which the model can't show, so a real window may end far lower.", "solids_within_a_cycle": "At 275 °C rev-vdW-DF2 favours solid C after Ir(Me-amd)(CO)2, by 0.90 eV an atom; and IrO2 after O2, by 0.44 eV an atom. The model keeps such atoms on top, for another dose to remove, so a real film may be less pure, or that solid.", "self-limited growth, without the window's other conditions": {"rev-vdW-DF2": "200 to 300 °C", "r²SCAN+rVV10": "200 to 350 °C", "optB88-vdW": "75 and 200 °C", "RPBE": "none"}}}